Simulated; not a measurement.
{"material": "amorphous Hf₅₃Al₃₉Nb₈ oxide", "nominal_atomic_percent": {"Al": 13.71, "Hf": 18.63, "Nb": 2.81, "O": 64.85}, "how_its_cells_were_made": "The learned potential PET-MAD-S 1.6 cooled 6 melts of about 97 atoms (starting temperature 3600 to 4400 K) at 79 to 97 K/ps, with its pressure corrected to DFT's, to 45% of their starting temperature, and then to 300 K in a few ps. VASP, in r²SCAN+rVV10 without spin, then relaxed each glass's atoms and volume at 0 K. Springs kept the hot anions from pairing. So fast a quench leaves more disorder than a real glass has, and the composition may really crystallise or unmix.", "cell": "Number 5 of 6. One cell's values scatter about the glass's.", "atoms_in_the_cell": {"Al": 13, "Hf": 18, "Nb": 3, "O": 63}, "structure": {"method": "A learned potential's quench, last relaxed in r²SCAN+rVV10 by our DFT code.", "cubic_cell_side_angstrom": 10.518, "positions_angstrom": {"Al": [[9.36, 0.4, 6.79], [5.41, 1.54, 10.23], [7.97, 1.86, 9.57], [2.59, 0.69, 3.05], [1.07, 9.22, 7.09], [6.71, 1.65, 7.14], [9.7, 3.14, 7.09], [2.64, 8.78, 4.74], [9.08, 4.21, 1.29], [0.29, 2.1, 10.28], [1.71, 3.61, 7.87], [8.35, 6.68, 5.41], [6.9, 4.56, 6.98]], "Hf": [[1.51, 6.66, 9.61], [7.43, 1.35, 2.15], [7.45, 3.83, 4.35], [5.19, 8.75, 2.75], [3.47, 0.53, 7.57], [4.74, 5.92, 4.41], [6.3, 9.02, 6.63], [2.98, 9.9, 10.5], [6.56, 8.9, 10.19], [1.49, 2.07, 5.2], [0.88, 7.33, 2.11], [8.95, 7.02, 8.43], [8.04, 7.06, 2.51], [6.82, 5.07, 9.98], [1.15, 5.94, 5.67], [10.37, 9.75, 9.83], [9.95, 9.57, 3.84], [5.17, 0.84, 4.42]], "Nb": [[1.42, 4.42, 2.28], [4.47, 4.03, 1.78], [4.05, 6.21, 7.62]], "O": [[5.01, 5.17, 0.46], [9.86, 6.42, 6.42], [5.61, 9.42, 8.47], [8.84, 0.27, 2.81], [10.18, 1.76, 5.99], [0.79, 3.99, 6.4], [5.75, 0.24, 2.56], [6.87, 0.56, 0.09], [6.27, 2.2, 8.83], [5.87, 9.41, 4.71], [5.45, 5.06, 8.15], [0.18, 3.31, 1.04], [8.51, 1.98, 7.86], [5.54, 2.53, 1.16], [1.28, 8.72, 3.52], [7.84, 5.56, 1.14], [0.98, 0.75, 3.76], [10.25, 5.49, 1.95], [6.56, 5.59, 5.56], [2.41, 9.62, 8.45], [5.64, 4.28, 3.39], [8.56, 8.91, 9.48], [9.35, 1.06, 10.33], [1.37, 8.5, 0.33], [2.6, 2.27, 7.14], [10.18, 9.59, 5.84], [1.19, 6.09, 3.75], [1.1, 3.45, 3.8], [5.18, 0.67, 6.52], [4.61, 8.86, 0.7], [3.96, 0.94, 9.51], [3.62, 9.96, 3.77], [8.33, 3.2, 2.58], [8.0, 5.09, 8.28], [3.71, 7.57, 3.88], [1.86, 7.8, 6.11], [8.58, 8.09, 4.29], [7.0, 8.57, 1.62], [0.32, 2.98, 8.71], [6.86, 1.85, 4.07], [8.55, 4.0, 6.07], [8.08, 3.4, 10.45], [9.69, 8.26, 1.97], [0.01, 0.0, 8.04], [6.26, 3.08, 6.23], [3.39, 1.9, 4.16], [3.34, 4.97, 3.07], [1.25, 0.64, 10.37], [3.13, 0.55, 1.49], [8.44, 5.61, 3.93], [2.32, 10.28, 6.0], [3.26, 5.43, 5.94], [7.0, 7.02, 9.59], [1.99, 6.04, 0.95], [4.85, 7.45, 6.46], [7.62, 0.11, 6.63], [6.07, 6.96, 3.25], [10.17, 6.0, 9.67], [2.29, 5.16, 8.37], [2.77, 3.37, 1.26], [3.46, 7.26, 8.97], [0.35, 8.05, 8.4], [7.71, 7.66, 6.84]]}}, "density": {"method": "The volume that VASP's r²SCAN+rVV10 gave after the learned potential's quench.", "known_error": "It was 4% from the measured density (root mean square) in 45 oxide glasses and dense films.", "g_per_cm3": 6.92}, "thermal_conductivity": {"method": "Calculated by the harmonic theory of Allen and Feldman, in r²SCAN+rVV10 without spin, by our plane-wave PAW DFT code. That relaxed the cell's atoms again at its volume, to 0.003 eV/Å, and found its force constants by perturbation theory, at 500 eV and Γ. They were interpolated to 4×4×4 wavevectors, with the long-ranged forces of the Born charges. A mode's diffusivity sums its couplings to the others by the heat flux, and we gave that sum's delta function a Gaussian's standard deviation of 1.3 meV, which is four spacings of the lower half of the modes. The modes have Bose–Einstein statistics, and the structure is frozen at every temperature. Anharmonicity, the long free paths of sound waves, any electrons' heat and a film's interfaces are left out.", "known_error": "It usually reads low, and it failed its check on films. For about 55 bulk oxide glasses at room temperature, it gave a median 0.8 of the measured value, and 0.65 to 1.1 for eight in ten. About a quarter of those were measured as diffusivities, which we multiplied by our own heat capacities. For 19 oxide and nitride films the median was 0.8 too, but that range was 0.5 to 1.6, and it predicted the changes between one laboratory's films no better than assuming none. In–Zn and In–Ga–Zn oxides read 0.45 to 0.75, and no oxide of Hf or Zr could be checked. Other temperatures are nearly unchecked, and the cold values can be much lower still, as Si₃N₄'s was at 100 K.", "at_300_k_w_per_m_k": 0.797, "along_x_y_and_z_at_300_k_w_per_m_k": [0.793, 0.772, 0.828], "by_temperature_w_per_m_k": {"100 K": 0.354, "150 K": 0.509, "200 K": 0.633, "250 K": 0.727, "300 K": 0.797, "400 K": 0.89, "500 K": 0.943, "600 K": 0.975}}, "dielectric_response": {"method": "Perturbation theory in r²SCAN+rVV10 by our DFT code, on a shifted 2×2×2 mesh, with the ions' part from the harmonic modes at Γ. One soft mode can dominate that part in a cell.", "known_error": "These weren't themselves checked against measurements. In 356 oxide cells both constants were a median 2% above those of a method in VASP, whose static constant erred by about 25% against measured oxides. That one was 1.6 to 1.8 times too high for five of nine films with much La or Zr, and only 0.4 to 0.6 of the four highest measured constants, those of Nb₂O₅, SrTa₂O₆, LaLuO₃ and a bismuth borate.", "electronic_dielectric_constant": 3.87, "static_dielectric_constant": 14.2, "mean_born_charges_e": {"Al": 3.02, "Hf": 4.88, "Nb": 5.27, "O": -2.27}}, "run_times": ["r²SCAN+rVV10 relaxation, perturbation theory with a field and Allen–Feldman sums in our DFT code (97 atoms): 574 s on 16 vCPUs (AMD EPYC)."]}